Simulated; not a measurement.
{"formula": "La4CoAg3", "space_group": "P4/mmm", "property": "magnetic moments under pressure", "method": {"name": "r²SCAN, from cells of slightly less and more volume with the shape and atoms relaxed, at 0 K", "program": "dft", "known_error": "In our tests of r²SCAN on three strongly magnetic metals, the net moment's fall with pressure was within 12% of the measured one in two of them, but three times too small in YFe₂, and in 29 crystals whose d ln m/d ln V was 1 or more, another meta-GGA found no magnetic order in half, and typically differed by a factor of two in the rest."}, "notes": ["The remaining notes are on the crystal's structure and ground state.", "r²SCAN puts the magnetic metals Cr, Fe and Co too low in energy beside many of their compounds, so one that has been made can seem unstable, most of all where that element is among its competing phases.", "r²SCAN can give a metal moments that are too large, or that the real one lacks, and can choose the wrong order."], "structure": {"cell": {"a": 3.703, "c": 15.441}, "sites": [["La", "2g", 0, 0, 0.1108], ["La", "2g", 0, 0, 0.3717], ["Co", "1c", 0.5, 0.5, 0], ["Ag", "1d", 0.5, 0.5, 0.5], ["Ag", "2h", 0.5, 0.5, 0.2432]], "relaxed_in": "r²SCAN", "starting_structure": "a calculated one from the Alexandria database"}, "values": {"log_moment_slope_with_log_volume": 0.62, "hydrostatic_bulk_modulus_GPa": 53.7}, "ground_state": {"method": "r²SCAN", "program": "dft", "energy_above_hull_meV_per_atom": 38, "magnetic_order": "antiferromagnetic"}, "notes_on_the_results": {"notes": ["With 2% less and more volume (steps of 0.02 in ln V), and the shape and atoms relaxed, in the same magnetic order, the pressure changes by +1.12 and −1.03 GPa, which is a bulk modulus of 53.7 GPa. Each 1% of volume changes a by 0.40% and c by 0.21%.", "The integral of the spin density's size, which is 0.37 μB per atom, changes by −1.22% when squeezed and by +1.28% when stretched, so d ln m/d ln V is 0.62."]}, "run_times": {"this_property": ["r²SCAN relaxation in a fixed cell, 5 runs (16 atoms, 200 k-points, spin-polarised): from 28 s (1 step) to 66 s (3 steps) on 16 vCPUs, summing to 4.4 min."]}}